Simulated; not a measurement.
{"material": "amorphous SiO₂/largely crystalline HfO₂ with an oxide layer of 75% Pb and 25% Th", "family": "dipole layers between amorphous silica and largely crystalline hafnia", "design": {"dopant": "Pb", "codopant": "Th", "share": 25}, "added_cations_1e14_per_cm2": {"Pb": 5.44, "Th": 1.81}, "method": "Learned potentials made this structure. NEP89 quenched the two films, and PET-MAD relaxed them, and then, with every mass set to 25 u, melted the middle of the stack at 5000 K, held it at 3200 K for 4.5 ps, cooled it to 1400 K in 9 ps and then to 100 K, and relaxed it. r²SCAN at 500 eV (PAW, Γ point, dipole correction) then relaxed it for up to 12 steps, towards 0.12 eV/Å. Atoms tagged 0 stayed where the potentials put them, and those tagged 2 moved as one body. The undoped stacks' and crystalline oxides' values were calculated beforehand in the DFT code, with the same PAW files. A threshold shift is the vacuum step of a blank, which is the same stack with a layer of HfO₂, less this stack's.", "check_against_measurements": "This method missed its check: for six elements, differences between mean shifts were 0.32 V off, where 0.25 was allowed and predicting no change gives 0.44. That supports a large change's direction, and not its size. The other quantities are unchecked. No measured shift was compared for Pb. No measured shift was compared for Th.", "limits": "There is no silicon channel, gate metal or fixed charge, and the layer was put at the interface by hand. The potentials have no explicit long-range electrostatics. PET-MAD's energies favour large dipoles more than r²SCAN's do, so it probably exaggerates differences between layers. The slab's free faces can set its gap. The melt's height is fixed by an assumed volume for each oxide, which the added thickness mostly repeats.", "note": "This is one small glass. Its step scatters from glass to glass by 0.6 to 1.2 V, depending on the layer, so only the mean of many is a prediction. A state's shares are as the DFT code divides it among the atoms, and another division would give other shares.", "zero_of_the_shifts": "The blank only adds HfO₂ to HfO₂, which should shift nothing, yet its vacuum step lies 0.26 ± 0.05 V from that of the stack with no layer, for an unknown cause. So the zero of these shifts is unsure by about that much, and those from the blank were mostly more negative than the measured ones.", "threshold_shift_of_all_cells_V": {"mean": -0.705, "standard_error": 0.078, "cells": 128, "mean_from_the_stack_with_no_layer": -0.44}, "r2SCAN": {"vacuum_step_hafnia_less_silica_eV": -0.898, "slab_gap_eV": 3.596, "highest_filled_state_shares": {"O": 0.71, "Si": 0.0, "Hf": 0.04, "Pb": 0.24, "Th": 0.0}, "lowest_empty_state_shares": {"O": 0.46, "Si": 0.0, "Hf": 0.18, "Pb": 0.36, "Th": 0.01}, "threshold_shift_V": 0.351, "largest_force_left_eV_per_angstrom": 0.947, "dopants": {"Pb": {"effective_coordination_number": 3.88, "oxygen_bond_angstrom": 2.383, "share_of_its_oxygens_on_Si": 0.33, "share_of_its_oxygens_on_Hf": 0.76}, "Th": {"effective_coordination_number": 5.45, "oxygen_bond_angstrom": 2.305, "share_of_its_oxygens_on_Si": 0.46, "share_of_its_oxygens_on_Hf": 0.69}}, "Si_O_Si_bridges": 43, "oxygens_on_one_Si": 10, "O_O_bonds": 0}, "structure_from_the_learned_potentials": {"cell_angstrom": [10.5, 10.5, 30.0], "elements": "O O Si Si O O O O O Si O O O Si Si Si O O Si O Si O O Si O Si O Si O O O O O O O Si Si O Si O Si Si Si O O O Si Si O Si O O O O Si O O Si O O O O O O Si O O O O O Si O Hf O O O O Hf Hf Hf O O O O O Hf O Hf O Hf O O O O Hf Hf O O Hf O O O Hf Hf Hf O O O O Hf O O Hf O O Hf Hf O O O O O O O O Hf O Hf O O O O Hf O O O Hf Hf O Hf O O Hf O O Pb O Pb O O O O Pb Pb Th Pb O O Pb O Th O", "tags": "010111000101001111101011001110110110000000100001010000011011101101010011221212221111212121112222121211121222112221121122122111121112122122211212111111111111111111", "positions_angstrom": [[4.548, 9.423, 6.427], [9.879, 3.58, 9.428], [1.286, 8.733, 9.036], [0.502, 2.497, 9.92], [4.868, 4.299, 13.319], [3.488, 0.527, 10.756], [8.358, 1.677, 8.597], [8.595, 7.397, 7.89], [8.01, 4.345, 7.702], [4.474, 6.072, 10.384], [7.079, 8.586, 5.937], [10.409, 1.444, 10.93], [4.397, 6.359, 8.814], [4.321, 5.8, 7.317], [4.778, 7.809, 12.693], [4.306, 1.684, 9.939], [9.024, 8.674, 10.264], [8.983, 4.052, 12.344], [9.322, 5.573, 11.782], [0.946, 1.65, 8.579], [9.351, 7.359, 9.365], [2.76, 8.645, 8.348], [5.889, 1.228, 9.815], [3.626, 5.146, 13.942], [8.089, 6.135, 5.711], [7.242, 4.876, 6.358], [8.741, 9.11, 13.723], [5.438, 3.78, 11.904], [3.827, 1.213, 13.285], [6.336, 0.711, 5.455], [6.321, 8.015, 13.218], [5.659, 5.048, 10.901], [6.229, 2.314, 7.494], [8.246, 5.325, 17.931], [2.327, 4.532, 13.121], [0.662, 1.818, 6.968], [0.393, 9.435, 6.361], [3.767, 2.085, 8.429], [6.037, 2.273, 5.897], [2.039, 2.406, 6.392], [8.977, 3.139, 8.166], [6.831, 1.205, 8.495], [3.107, 0.095, 12.324], [0.237, 0.528, 6.062], [6.647, 10.227, 7.874], [4.456, 2.57, 5.756], [3.451, 2.866, 7.011], [7.866, 7.696, 13.792], [1.895, 8.942, 5.919], [1.81, 4.781, 11.578], [9.952, 2.892, 6.883], [6.951, 3.549, 5.385], [3.434, 4.455, 7.294], [9.718, 8.455, 5.768], [8.378, 7.651, 6.303], [4.414, 2.891, 11.025], [1.596, 3.414, 10.722], [3.227, 8.516, 6.774], [4.001, 9.236, 12.738], [0.449, 5.634, 11.776], [1.604, 10.451, 12.854], [3.613, 6.975, 6.447], [8.666, 1.192, 12.823], [3.931, 6.723, 13.564], [6.135, 9.835, 6.376], [8.87, 6.062, 10.292], [0.512, 7.299, 9.212], [8.647, 6.615, 12.853], [0.296, 9.447, 7.974], [5.799, 5.492, 6.751], [8.26, 2.784, 13.075], [1.366, 9.387, 10.472], [1.474, 0.23, 23.085], [5.309, 8.984, 22.606], [6.741, 7.041, 20.982], [0.105, 0.234, 24.558], [3.37, 4.927, 15.498], [9.311, 1.979, 24.185], [1.473, 7.23, 23.084], [9.311, 8.978, 24.188], [5.845, 10.458, 18.167], [6.688, 0.16, 14.894], [8.693, 9.661, 19.575], [9.586, 1.692, 18.27], [5.354, 7.233, 24.564], [4.264, 4.046, 17.182], [8.166, 0.229, 24.614], [4.471, 5.551, 20.278], [2.586, 1.98, 22.802], [7.78, 5.442, 19.99], [4.246, 10.151, 16.105], [9.217, 4.086, 20.13], [0.106, 7.232, 24.559], [8.165, 3.73, 24.612], [4.058, 8.978, 24.189], [6.722, 7.23, 23.09], [1.39, 7.549, 20.914], [0.058, 5.486, 22.601], [3.96, 0.807, 17.816], [7.834, 1.98, 22.802], [6.933, 8.055, 18.066], [1.539, 0.189, 20.991], [6.783, 6.376, 16.946], [1.473, 3.73, 23.084], [2.577, 9.041, 20.136], [8.165, 7.229, 24.615], [5.354, 0.232, 24.563], [7.834, 5.481, 22.801], [5.183, 7.608, 16.298], [5.534, 2.13, 20.424], [7.836, 8.979, 22.802], [5.354, 3.732, 24.564], [4.058, 5.479, 24.19], [4.076, 0.592, 20.161], [1.302, 3.534, 20.967], [4.059, 1.978, 24.191], [6.181, 9.429, 16.506], [9.272, 6.824, 20.2], [0.059, 8.984, 22.602], [5.308, 5.484, 22.607], [10.475, 0.308, 15.878], [0.105, 3.731, 24.557], [2.913, 3.731, 24.612], [5.207, 2.546, 18.424], [3.248, 9.343, 18.321], [9.85, 10.367, 17.835], [6.694, 0.498, 20.976], [6.723, 0.229, 23.091], [4.063, 7.564, 20.302], [6.694, 3.765, 20.902], [0.678, 9.133, 18.972], [2.914, 0.229, 24.613], [10.027, 8.548, 20.549], [0.058, 1.985, 22.6], [2.587, 8.98, 22.798], [8.227, 10.006, 16.692], [9.31, 5.48, 24.186], [6.722, 3.73, 23.09], [5.307, 1.985, 22.606], [2.44, 2.008, 20.418], [3.656, 2.302, 16.37], [2.912, 7.23, 24.612], [8.739, 0.387, 14.888], [2.586, 5.48, 22.8], [2.236, 1.677, 18.534], [9.234, 1.94, 20.587], [4.834, 7.454, 11.127], [7.84, 3.134, 17.147], [5.909, 5.554, 18.956], [8.403, 2.638, 14.706], [3.001, 5.599, 10.86], [3.975, 3.411, 20.722], [0.601, 5.234, 19.658], [6.021, 0.391, 12.815], [6.227, 8.999, 19.967], [2.198, 1.978, 14.717], [3.36, 5.076, 18.666], [7.704, 7.201, 15.314], [3.068, 8.234, 16.328], [5.992, 4.596, 16.385], [10.138, 9.965, 11.694], [6.734, 2.893, 12.394]]}, "structure_after_r2SCAN": {"cell_angstrom": [10.5, 10.5, 30.0], "elements": "O O Si Si O O O O O Si O O O Si Si Si O O Si O Si O O Si O Si O Si O O O O O O O Si Si O Si O Si Si Si O O O Si Si O Si O O O O Si O O Si O O O O O O Si O O O O O Si O Hf O O O O Hf Hf Hf O O O O O Hf O Hf O Hf O O O O Hf Hf O O Hf O O O Hf Hf Hf O O O O Hf O O Hf O O Hf Hf O O O O O O O O Hf O Hf O O O O Hf O O O Hf Hf O Hf O O Hf O O Pb O Pb O O O O Pb Pb Th Pb O O Pb O Th O", "tags": "010111000101001111101011001110110110000000100001010000011011101101010011221212221111212121112222121211121222112221121122122111121112122122211212111111111111111111", "positions_angstrom": [[4.548, 9.423, 6.427], [9.851, 3.587, 9.434], [1.286, 8.733, 9.036], [0.566, 2.594, 9.894], [4.664, 4.26, 13.411], [3.514, 0.553, 10.668], [8.358, 1.677, 8.597], [8.595, 7.397, 7.89], [8.01, 4.345, 7.702], [4.435, 6.237, 10.392], [7.079, 8.586, 5.937], [10.643, 1.584, 11.026], [4.397, 6.359, 8.814], [4.321, 5.8, 7.317], [4.876, 7.924, 12.584], [4.308, 1.751, 9.918], [9.108, 8.826, 10.232], [8.841, 4.288, 12.277], [9.266, 5.783, 11.768], [0.946, 1.65, 8.579], [9.35, 7.464, 9.364], [2.76, 8.645, 8.348], [5.902, 1.31, 9.813], [3.497, 5.336, 13.855], [8.089, 6.135, 5.711], [7.242, 4.876, 6.358], [8.766, 9.382, 13.653], [5.27, 3.858, 11.956], [4.088, 1.308, 13.056], [6.336, 0.711, 5.455], [6.421, 8.143, 13.056], [5.519, 5.207, 11.079], [6.229, 2.314, 7.494], [7.93, 6.077, 17.914], [2.245, 4.722, 12.987], [0.662, 1.818, 6.968], [0.393, 9.435, 6.361], [3.767, 2.085, 8.429], [6.037, 2.273, 5.897], [2.039, 2.406, 6.392], [8.977, 3.139, 8.166], [6.831, 1.205, 8.495], [3.236, 0.166, 12.259], [0.237, 0.528, 6.062], [6.647, 10.227, 7.874], [4.456, 2.57, 5.756], [3.451, 2.866, 7.011], [7.919, 7.962, 13.762], [1.895, 8.942, 5.919], [1.757, 4.988, 11.452], [9.952, 2.892, 6.883], [6.951, 3.549, 5.385], [3.434, 4.455, 7.294], [9.718, 8.455, 5.768], [8.378, 7.651, 6.303], [4.346, 3.012, 10.928], [1.64, 3.649, 10.535], [3.227, 8.516, 6.774], [4.105, 9.333, 12.705], [0.38, 5.79, 11.665], [1.756, 10.527, 12.858], [3.613, 6.975, 6.447], [8.636, 1.452, 12.671], [4.059, 6.796, 13.389], [6.135, 9.835, 6.376], [8.751, 6.231, 10.293], [0.512, 7.299, 9.212], [8.754, 6.852, 12.897], [0.296, 9.447, 7.974], [5.799, 5.492, 6.751], [8.144, 3.005, 12.966], [1.401, 9.396, 10.466], [1.378, 1.383, 22.937], [5.213, 10.137, 22.458], [6.928, 8.276, 20.864], [0.009, 1.387, 24.41], [3.032, 5.402, 15.377], [9.215, 3.133, 24.037], [1.377, 8.383, 22.936], [9.215, 10.132, 24.04], [5.642, 11.388, 17.977], [6.602, 0.285, 14.524], [8.449, 10.529, 19.468], [9.456, 2.612, 18.079], [5.258, 8.386, 24.416], [3.88, 4.798, 17.104], [8.07, 1.383, 24.466], [4.149, 6.682, 20.139], [2.49, 3.133, 22.653], [7.65, 6.434, 19.941], [3.931, 10.97, 15.958], [9.11, 5.044, 20.09], [0.01, 8.386, 24.41], [8.069, 4.884, 24.464], [3.962, 10.132, 24.041], [6.626, 8.383, 22.942], [1.251, 8.626, 20.803], [-0.038, 6.639, 22.453], [3.863, 1.75, 17.752], [7.738, 3.134, 22.654], [6.715, 9.007, 17.843], [1.48, 1.412, 20.823], [6.527, 7.194, 16.935], [1.377, 4.883, 22.936], [2.359, 10.154, 20.07], [8.069, 8.382, 24.467], [5.258, 1.385, 24.415], [7.738, 6.634, 22.653], [4.953, 8.434, 16.125], [5.468, 3.23, 20.307], [7.74, 10.133, 22.654], [5.258, 4.885, 24.416], [3.962, 6.633, 24.042], [3.948, 1.728, 19.985], [1.25, 4.744, 20.788], [3.963, 3.132, 24.043], [5.897, 10.246, 16.32], [9.302, 7.684, 19.83], [-0.037, 10.138, 22.454], [5.212, 6.638, 22.459], [10.294, 0.628, 15.85], [0.009, 4.885, 24.408], [2.817, 4.884, 24.464], [5.268, 3.546, 18.327], [2.902, 10.46, 18.2], [9.547, 11.236, 17.758], [6.6, 1.603, 20.809], [6.627, 1.382, 22.943], [3.932, 8.741, 20.183], [6.647, 4.798, 20.814], [0.436, 10.197, 18.992], [2.818, 1.383, 24.465], [9.798, 9.436, 20.457], [-0.038, 3.138, 22.451], [2.491, 10.134, 22.65], [7.863, 11.095, 16.629], [9.214, 6.633, 24.038], [6.626, 4.884, 22.942], [5.211, 3.139, 22.458], [2.379, 3.232, 20.274], [3.933, 2.994, 16.165], [2.817, 8.383, 24.463], [8.623, 0.788, 14.784], [2.49, 6.634, 22.652], [2.479, 3.311, 18.314], [9.143, 2.9, 20.464], [4.885, 7.659, 10.991], [7.421, 3.852, 17.033], [5.729, 6.732, 19.059], [8.231, 2.886, 14.588], [2.923, 5.895, 10.818], [3.914, 4.565, 20.577], [0.327, 6.069, 19.133], [6.246, 0.366, 12.369], [6.098, 10.042, 19.82], [2.63, 2.061, 14.593], [3.158, 6.214, 18.443], [7.66, 7.57, 15.295], [2.809, 9.011, 16.329], [5.59, 5.51, 16.425], [10.265, 10.087, 11.72], [6.617, 3.011, 12.313]]}, "run_times": ["melt and quench of 2 cells with the learned potential PET-MAD, 64 runs (162 atoms): 2,107 to 6,017 s each on 4 vCPUs (AMD EPYC, Intel Xeon).", "r²SCAN relaxation, 128 runs (162 atoms): 150 to 1,161 s each on 16 vCPUs (AMD EPYC, Intel Xeon).", "HSE06 single point, 4 runs (162 atoms): 513 to 1,019 s each on 16 vCPUs (AMD EPYC, Intel Xeon)."]}